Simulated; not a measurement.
{"formula": "CoMnSe4", "space_group": "P2/m", "property": "plasma frequency and Fermi velocity", "method": {"name": "r²SCAN+rVV10", "program": "The DFT code and BoltzTraP2 26.3.1", "known_error": "In our tests on 28 metals, its plasma frequencies missed the measured ones by 13% in the median and were mostly too high, most of all in the magnets Fe and FeSn, at 1.7 and 2.6 times the measured."}, "notes": ["BoltzTraP2 interpolated the bands from 1264 irreducible k-points. The sums over the Fermi surface are at 300 K, without spin–orbit coupling. The plasma frequency is Drude's, unscreened. All electrons are taken to have one mean free path λ, which isn't calculated. Correlations that make electrons heavier are left out.", "These are the figures of the magnetic order that is given, and can change much with that order.", "The remaining notes are on the crystal's structure and ground state.", "Without a U, r²SCAN+rVV10 can turn an insulating sulfide or selenide with moments into a metal, as r²SCAN did GaV₄S₈ in our tests, though most such metals had no gap in HSE06 either.", "r²SCAN+rVV10 can give a metal moments that are too large, or that the real one lacks, and can choose the wrong order."], "values": {"plasma_frequency_eV": 3.18, "rms_fermi_velocity_1e5_m_per_s": 4.21, "resistivity_times_mean_free_path_1e-16_ohm_m2": 22.1, "lowest_plasma_frequency_eV": 2.54, "highest_plasma_frequency_eV": 3.51, "resistivity_times_mean_free_path_along_best_axis_1e-16_ohm_m2": 18.0, "resistivity_times_mean_free_path_along_worst_axis_1e-16_ohm_m2": 34.0, "spin_polarisation_of_current_percent": 32}, "structure": {"cell": {"a": 5.436, "b": 3.507, "c": 6.058, "beta": 90.32}, "sites": [["Co", "1a", 0, 0, 0], ["Mn", "1f", 0, 0.5, 0.5], ["Se", "2m", 0.2491, 0, 0.3247], ["Se", "2n", 0.2383, 0.5, 0.846]], "relaxed_in": "r²SCAN+rVV10", "starting_structure": "a calculated one from the Alexandria database"}, "ground_state": {"method": "r²SCAN+rVV10", "program": "dft", "energy_above_hull_meV_per_atom": 45, "magnetic_order": "ferromagnetic"}, "notes_on_the_results": {"notes": ["The plasma frequency is 3.51 eV along b, 3.41 at 7° from the normal to the ab plane and 2.54 at 7° from a, with a root mean square of 3.18.", "The resistivity times λ is 18.0 × 10⁻¹⁶ Ω m² along b, 19.6 at 4° from the normal to the ab plane and 34.0 at 4° from a, with a harmonic mean of 22.1.", "The mean plasma frequency is 2.58 eV for the majority spin and 1.86 eV for the minority spin, which add in squares. In these sums the two spins have 0.24 and 0.18 states per eV and atom, with root-mean-square velocities of 4.49 and 3.78 × 10⁵ m/s. With one relaxation time, the current's spin polarisation is 32%, in favour of the majority spin."]}, "run_times": {"this_property": ["r²SCAN+rVV10 single point with band energies, 6 runs (6 atoms, 720 k-points, spin-polarised): from 20 s (bands at 174 k-points) to 28 s (bands at 320 k-points) on 16 vCPUs (AMD EPYC), summing to 2.5 min.", "BoltzTraP2, band interpolation and Boltzmann transport, 3 runs (6 atoms, 7 bands): from 5 s (174 irreducible k-points) to 9 s (1,264 irreducible k-points) on 4 vCPUs (AMD EPYC), summing to 19 s.", "Together these used 41 vCPU-minutes."]}}